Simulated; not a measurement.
{"formula": "MgZn7Se8", "space_group": "F-43m", "property": "a dopant's or impurity's charge states, levels and formation energy", "of": {"defect": "S on Se's site", "site": ["Se", "16e", 0.128, 0.128, 0.128]}, "series": ["Guests on Se's site in MgZn7Se8 (F-43m)", "S on Se's site in different crystals"], "results": {"r²SCAN": {"method": {"name": "r²SCAN supercell at one k-point, searched from several starting structures in PBEsol, corrected for its size, and set against HSE06's band edges, with the energies of the states that are stable or nearly so from a larger supercell of 128 atoms", "program": "VASP 6.6.1 for the supercells and the alignment of the band edges, and our DFT code for the host's permittivities, gap in HSE06 and competing phases, with our own scripts for the search, the relaxations and the size correction", "known_error": "As it's run here, against 16 measured levels of s and p elements on a site (12 in Si or Ge), this method was 0.09 eV off on average, or 7% of the gap (34% at worst), where guessing mid-gap is 31% off. That passed our mark. It gave no value for 2 more. The tests of the method as it's run here weren't blind: the calculation, and our rules for which values count, were refined after results on those cases had been seen, though nothing was fitted to them. Formation energies were checked only for 8 interstitial 3d metals in Si, and were 0.43 eV (16%) from measured ones on average, and mostly too low.", "formation_energies": "They are VASP's, all lowered by 0.03 eV, which is our DFT code's difference from it on single points at a charge of 0, each with its own elements. That is because VASP's PAW files here are lighter."}, "values": {"host_band_gap_in_HSE06_eV": 2.5, "stable_charges": [0], "transition_levels": [], "formation_energy_with_fermi_level_at_valence_band_top_eV": {"0": 0.14}, "formation_energy_with_fermi_level_in_mid_gap_eV": 0.14, "growth_for_these_energies": {"favours_the_defect": "most", "chemical_potentials_from_elements_at_0_K_eV": {"S": -2.11, "Se": -1.7}, "in_equilibrium_with": ["the phases into which the crystal would decompose, in its place", "solid MgSe from the Materials Project", "solid MgS from the Materials Project"]}}, "bader_charges": {"method": "Bader's partition of r²SCAN's density in our DFT code, on VASP's structures and spins, in units of e. They are usually much smaller than formal charges.", "by_the_cell's_charge": {"0": {"guest": -1.14, "atom_that_it_replaces": -1.04, "nearest_neighbours": [{"element": "Mg", "count": 1, "mean_charge": 1.65, "in_the_perfect_crystal": 1.64}, {"element": "Zn", "count": 3, "mean_charge": 0.88, "in_the_perfect_crystal": 0.84}]}}}, "second_code": {"method": "Our DFT code repeated the stable states in r²SCAN as single points on VASP's structures and spins, with its own PAW files and its own energies of the elements. It then searched each for a lower electronic state, with the spin free and the atoms held. The structures, the band edges, any change in a larger supercell and any hydrogen-like estimate are taken from the first calculation, so those aren't checked.", "formation_energy_from_the_elements_in_mid_gap": {"VASP_eV": -0.25, "dft_eV": -0.27, "difference_as_percent": -10.1}, "search_by_charge": {"0": "It found no state more than 0.05 eV lower."}}}, "HSE06": {"method": {"name": "HSE06 supercell at one k-point, with the atoms relaxed from where r²SCAN left them after a search in PBEsol, and corrected for its size, with r²SCAN's changes of energy in a larger supercell of 128 atoms", "program": "Our DFT code, after the semilocal runs in VASP 6.6.1, with our own scripts for the search, the relaxations and the size correction", "known_error": "As it's run here, against 18 measured levels of s and p elements on a site (13 in Si or Ge), this method was 0.08 eV off on average, or 9% of the gap (36% at worst), and mostly too high, where guessing mid-gap is 32% off. That passed our mark. The tests of the method as it's run here weren't blind: the calculation, and our rules for which values count, were refined after results on those cases had been seen, though nothing was fitted to them."}, "values": {"host_band_gap_eV": 2.5, "stable_charges": [0], "transition_levels": []}}, "DD-RSH-CAM": {"method": {"name": "DD-RSH-CAM supercell at one k-point, with the atoms relaxed from where r²SCAN left them after a search in PBEsol, and corrected for its size, with r²SCAN's changes of energy in a larger supercell of 128 atoms", "program": "Our DFT code, after the semilocal runs in VASP 6.6.1, with our own scripts for the search, the relaxations and the size correction", "known_error": "As it's run here, against 16 measured levels of s and p elements on a site (13 in Si or Ge), this method was 0.10 eV off on average, or 10% of the gap (42% at worst), and mostly too high, where guessing mid-gap is 31% off. That passed our mark. It gave no value for 2 more. The tests of the method as it's run here weren't blind: the calculation, and our rules for which values count, were refined after results on those cases had been seen, though nothing was fitted to them."}, "values": {"host_band_gap_eV": 3.2, "stable_charges": [0], "transition_levels": []}}}, "agreement": "The functionals r²SCAN, HSE06 and DD-RSH-CAM agree that this defect stays neutral, with no donor or acceptor level. These results aren't independent: the hybrids start from r²SCAN's structures and spins, or from each other's, and try no other charge, and r²SCAN takes HSE06's band edges.", "formation_energy_from_the_elements_in_mid_gap": {"about": "The guest comes from its element at 0 K, and any atom that it replaces returns to its own, so no compound limits their chemical potentials. The Fermi level is in the middle of HSE06's gap, and each method has its own lowest charge there. The elements have r²SCAN's structures and magnetic orders in each method, but for weak moments and moves worth under 0.05 eV, and any change that r²SCAN found in a larger supercell is added in each. Unless it's noted otherwise, the r²SCAN and rev-vdW-DF2 values are VASP's, shifted by our DFT code's difference from it on single points in r²SCAN. The HSE06 value comes from the same code and supercells as its levels, with no dispersion forces. The rev-vdW-DF2 value comes from single points in VASP on r²SCAN's structures and spins, at each charge within 0.5 eV of the lowest in r²SCAN. HSE06's and rev-vdW-DF2's formation energies haven't been checked against measurements.", "r²SCAN": {"program": "VASP, shifted towards our DFT code", "charge": 0, "energy_eV": -0.27}, "HSE06": {"program": "our DFT code", "charge": 0, "energy_eV": -0.25, "by_charge_with_fermi_level_at_valence_band_top_eV": {"0": -0.25}}, "rev-vdW-DF2": {"program": "VASP, shifted towards our DFT code", "charge": 0, "energy_eV": -0.37}, "agreement": {"on_the_sign": "they agree", "spread_eV": 0.12, "spread_as_percent_of_the_mean_size": 40}}, "explaining_quantities": {"about": "These are for the first supercell, and the charges that came out stable, except those whose energy is only an estimate. Each functional relaxes from the last one's structure, and stops once it's predicted to gain under 8 meV more (16 in r²SCAN, after its first step), so distances may be a few hundredths of an Å off its own minimum, or still the last one's. One k-point can split bonds that should be equal, by as much as 6% for a soft centre in a narrow gap, and so a splitting of that size doesn't show a real distortion. A guest's move off its site may be false too. Orbitals are Kohn–Sham ones at the supercell's one k-point, which misses the band edges, and count from that functional's own valence-band top with no correction for the cell's charge, so they aren't transition levels. The nearest atoms needn't all be bonded.", "host_band_edges_on_r²SCAN's_structure_with_the_mean_potentials_aligned": {"r²SCAN": {"valence_band_top_eV": 0.0, "conduction_band_bottom_eV": 1.95}, "HSE06": {"valence_band_top_eV": -0.34, "conduction_band_bottom_eV": 2.16}}, "host_static_permittivity_in_r²SCAN_principal_values": [9.2, 9.2, 9.2], "r²SCAN": {"moments_and_shares": "within VASP's atomic spheres", "nearest_atoms_of_the_replaced_atom_Å": {"Zn": [2.45, 2.45, 2.45], "Mg": [2.52]}, "by_charge": {"0": {"no_atom_moved_in_this_functional": true, "nearest_atoms_Å": {"Zn": [2.35, 2.36, 2.36], "Mg": [2.43]}, "guest_off_its_site_Å": 0.02, "largest_move_of_a_host_atom_Å": 0.11, "the_cell's_moment_μB": 0, "highest_filled_orbital": {"eV": -0.12, "percent_on_the_guest": 1}, "lowest_empty_orbital": {"eV": 2.78, "percent_on_the_guest": 1}}}}, "HSE06": {"moments_and_shares": "Hirshfeld's and Voronoi's, in our DFT code", "nearest_atoms_of_the_replaced_atom_Å": {"Zn": [2.45, 2.45, 2.45], "Mg": [2.52]}, "by_charge": {"0": {"no_atom_moved_in_this_functional": true, "nearest_atoms_Å": {"Zn": [2.35, 2.36, 2.36], "Mg": [2.43]}, "guest_off_its_site_Å": 0.02, "largest_move_of_a_host_atom_Å": 0.11, "the_cell's_moment_μB": 0, "highest_filled_orbital": {"eV": -0.13, "percent_on_the_guest": 1}, "lowest_empty_orbital": {"eV": 3.35, "percent_on_the_guest": 1}}}}, "DD-RSH-CAM": {"moments_and_shares": "Hirshfeld's and Voronoi's, in our DFT code", "nearest_atoms_of_the_replaced_atom_Å": {"Zn": [2.45, 2.46, 2.46], "Mg": [2.51]}, "by_charge": {"0": {"no_atom_moved_in_this_functional": true, "nearest_atoms_Å": {"Zn": [2.36, 2.36, 2.36], "Mg": [2.42]}, "guest_off_its_site_Å": 0.02, "largest_move_of_a_host_atom_Å": 0.11, "the_cell's_moment_μB": 0, "highest_filled_orbital": {"eV": -0.14, "percent_on_the_guest": 1}, "lowest_empty_orbital": {"eV": 4.04, "percent_on_the_guest": 1}}}}}, "structure": {"host": {"relaxed_in": "r²SCAN", "relaxed_by": "our DFT code", "cell": {"a": 11.404}, "sites": [["Mg", "4a", 0, 0, 0], ["Zn", "4b", 0.5, 0.5, 0.5], ["Zn", "24g", 0.0001, 0.25, 0.25], ["Se", "16e", 0.128, 0.128, 0.128], ["Se", "16e", 0.6251, 0.6251, 0.6251]], "starting_structure": "an ordered model of a disordered alloy, made by putting other elements into a structure from the Materials Project or the Crystallography Open Database and relaxing it with the learned potential PET-OMat"}, "defect_in_r²SCAN": {"supercell_vectors_Å": [[0.0, 11.404, 0.0], [-11.404, 0.0, 0.0], [0.0, 0.0, 11.404]], "the_16_nearest_atoms_from_the_guest_by_charge_Å": {"0": [["Zn", 1.33, 1.33, -1.41], ["Zn", -1.42, 1.33, 1.34], ["Zn", 1.33, -1.41, 1.34], ["Mg", -1.4, -1.4, -1.41], ["Se", -0.01, 2.76, 2.76], ["Se", 2.76, -0.01, 2.76], ["Se", 2.77, 2.76, -0.01], ["Se", -2.88, 2.79, -0.04], ["Se", -0.04, 2.79, -2.88], ["Se", 2.79, -0.04, -2.88], ["Se", -0.04, -2.88, 2.79], ["Se", 2.79, -2.88, -0.04], ["Se", -2.88, -0.04, 2.79], ["Se", -2.9, -2.9, -0.02], ["Se", -2.91, -0.02, -2.91], ["Se", -0.02, -2.91, -2.91]]}}}, "notes": {"on all the methods": ["Charges from +2 to −2 were calculated, in a supercell of 64 atoms whose images lie 11.4 Å apart. There, at one mean-value k-point, away from Γ, VASP relaxed 46 defect structures with PBEsol, and then, with r²SCAN, the best at each charge that the defect held. A relaxation stops, often at its first step in the second functional, once it is predicted to gain under 4 meV more in the first or 8 meV in the second (16 after its first step), and that gain is counted. One that runs out of steps may have up to 50 meV left. The size correction (after Kumagai and Oba) uses a static permittivity of 9.2. Of the structures in PBEsol, 4 began from random distortions on the reported site, at a charge of 0. Where PBEsol left other forms near the best there, the lowest few were relaxed in r²SCAN too. That stage found no clearly lower state that is counted. Each of two sites of Se had its own search through the charges. The numbers here are for the site Se1, on which the defect costs least in r²SCAN, to within 0.1 eV, in mid-gap.", "The levels on the other site are only for information, and are from r²SCAN's energies in the first supercell, counted from HSE06's valence-band top. On Se2 it costs 0.13 eV more in mid-gap, and has no level in the gap.", "An electron that might trap itself beside it wasn't sought.", "Only the nearest neighbours are listed, so longer bonds may be left out.", "An element's sites are numbered in the order in which the structure lists them.", "Every value leaves out spin–orbit coupling, which in r²SCAN narrows the host's gap by 0.12 eV (6%).", "The host was relaxed with its symmetry kept. On a coarser k-mesh that both codes took, VASP's gap with the supercell's PAW files differs from our DFT code's in HSE06 by −0.019 eV (−0.7%), and in DD-RSH-CAM by −0.023 eV (−0.7%).", "DD-RSH-CAM's share of exact exchange comes from the electronic permittivity in r²SCAN, and wasn't made self-consistent. Fitted to the screening in the random-phase approximation on r²SCAN's bands, its inverse range is 1.22 Å⁻¹.", "The search can still miss a lower structure. In 91 settled defects of a random sample, twelve further random starting structures at each charge that they held lowered the least energy at some Fermi level by over 0.1 eV in 11, in r²SCAN's first supercell. The median of those falls was 0.4 eV (17% of the gap), and the largest 1.9 eV. Counting unstable charges too, 27 of 424 states fell by over 0.1 eV. This record's values include no such further random structures.", "To scale any error here, 0.1 eV is 4% of this crystal's gap in HSE06. The tests and other runs of ours that the methods' notes cite mostly used earlier builds of the programs."], "on r²SCAN": ["Aligned by the mean electrostatic potential, HSE06's valence-band top lies 0.34 eV below r²SCAN's, and its conduction-band bottom 0.20 eV above r²SCAN's, whose gap is 1.95 eV with the supercell's settings. Unless it is said below, a deep level stays put while those edges move, so its depth changes by that edge's shift.", "With r²SCAN, VASP also relaxed the states that are stable or nearly so in a larger supercell, of 128 atoms whose images lie 16.1 Å apart, and corrected them likewise. That changed their energies by +0.01 eV at 0. The results include those changes, while the structures are the first cell's. Any other charge takes the change of the nearest one that was repeated. Counting from the valence-band top, the first cell alone gave no level in the gap.", "The defect is neutral at every Fermi level, with no level in the gap.", "At a charge of 0, it has 3 Zn at 2.36 Å and 1 Mg at 2.43 Å, where Se had 3 Zn at 2.45 Å and 1 Mg at 2.53 Å.", "These energies put the crystal 8 meV per atom above its competing phases of other formulas, which is within the functional's error, so it is taken as level with them, which narrows the chemical potentials' range or fixes them.", "With the Fermi level at the valence-band top, the formation energy is 1.35 eV at a charge of +2. By these runs that charge is never stable, and in a larger cell the defect may not keep it.", "HSE06 often makes so wide a gap too narrow, by a few tenths of an eV or, in the widest, by over 2 eV, so levels may lie further from one edge or both than is given, and one just inside the true gap may be missed. The edges' error also passes into the formation energies of charged states, and of those with a shallow or localised carrier.", "The chemical potentials rest on energies at 0 K in r²SCAN, by our DFT code, of the elements, the host and any competing phases, each relaxed within its symmetry and searched for lower magnetic states in small cells. Those phases were picked from lists of known and predicted crystals by earlier calculations and learned potentials' estimates, so one may have been missed. Unmeasured cells that seem to be only the host with a little of the guest weren't counted.", "The formation energy depends only on the difference between the two chemical potentials, and other pairs may give the same."], "on HSE06": ["Our DFT code then relaxed the perfect cell and two of the defect's structures in HSE06, on the same lattice. The perfect cell's atoms hardly moved. The valence-band top and the gap of 2.50 eV are HSE06's by our DFT code for the crystal's own cell, whose atoms were relaxed likewise, but on a k-mesh and with its symmetry kept. That hardly changed the gap.", "At each structure's end our DFT code searched for a lower electronic state, with the net spin free. The atoms were held in that search, so it can miss a state that is lower only once they have moved. For the states that count it found none more than 0.03 eV lower.", "With r²SCAN, VASP also relaxed the states that are stable or nearly so in a larger supercell, of 128 atoms whose images lie 16.1 Å apart, and corrected them likewise. That changed their energies by +0.01 eV at 0. HSE06 wasn't run in that cell, and its energies at those charges are given the same changes. Any other charge takes the change of the nearest one that was repeated.", "The defect is neutral at every Fermi level, with no level found in the gap. No positive state was found to be stable in the gap. No negative state was found to be stable in the gap.", "Counting from the valence-band top, the study from r²SCAN's energies, in the same gap, has no level in the gap.", "At a charge of 0, it has 3 Zn at 2.36 Å and 1 Mg at 2.43 Å, where Se had 3 Zn at 2.45 Å and 1 Mg at 2.53 Å.", "The defect's own relaxation in HSE06 gained 0.02 eV at +2 and 0.00 eV at 0.", "HSE06 often makes so wide a gap too narrow, by a few tenths of an eV or, in the widest, by over 2 eV, so levels may lie further from one edge or both than is given, and one just inside the true gap may be missed."], "on DD-RSH-CAM": ["Our DFT code then relaxed the perfect cell and two of the defect's structures in DD-RSH-CAM, on the same lattice. The perfect cell's atoms moved by up to 0.01 Å, which gained 0.02 eV, and the defect's structures were given the same moves beforehand. The valence-band top and the gap of 3.20 eV are DD-RSH-CAM's by our DFT code for the crystal's own cell, whose atoms were relaxed likewise, but on a k-mesh and with its symmetry kept. That hardly changed the gap. DD-RSH-CAM's share of exact exchange falls from 100% at short range to 16% at long range, which is the inverse of the crystal's electronic permittivity, and is half way between at 0.4 Å.", "At each structure's end our DFT code searched for a lower electronic state, with the net spin free. The atoms were held in that search, so it can miss a state that is lower only once they have moved. For the states that count it found none more than 0.03 eV lower.", "With r²SCAN, VASP also relaxed the states that are stable or nearly so in a larger supercell, of 128 atoms whose images lie 16.1 Å apart, and corrected them likewise. That changed their energies by +0.01 eV at 0. DD-RSH-CAM wasn't run in that cell, and its energies at those charges are given the same changes. Any other charge takes the change of the nearest one that was repeated.", "The defect is neutral at every Fermi level, with no level found in the gap. No positive state was found to be stable in the gap (though the crossing (+2/0) lies only 0.29 eV inside the valence band). No negative state was found to be stable in the gap.", "Counting from the valence-band top, the study from r²SCAN's energies, in HSE06's gap of 2.5 eV, has no level in the gap.", "At a charge of 0, it has 3 Zn at 2.36 Å and 1 Mg at 2.42 Å, where Se had 3 Zn at 2.46 Å and 1 Mg at 2.52 Å.", "At a charge of +2 it can rearrange, but the best such structure that was found misses being stable by 0.59 eV where it comes nearest: it has 1 Se at 2.26 Å, 1 Mg at 2.45 Å and 2 Zn at 2.48 Å, where Se had 3 Zn at 2.46 Å and 1 Mg at 2.52 Å (of which 1 Zn is now 3.96 Å away), and lies 1.0 Å off the site, and one Se atom has moved 1.0 Å towards the defect's site.", "The defect's own relaxation in DD-RSH-CAM gained 0.02 eV at +2 and 0.00 eV at 0."]}, "run_times": ["HSE06 single point, with a search for lower states, in our DFT code (64 atoms): 235 s on 8 vCPUs (AMD EPYC).", "HSE06 relaxation, with a search for lower states, in our DFT code, 3 runs (64 atoms): 91 to 530 s each on 8 vCPUs (AMD EPYC, Intel Xeon).", "HSE06 band edges of the host in our DFT code (16 atoms): 20 s on 16 vCPUs (AMD EPYC).", "HSE06 relaxation of the host's own cell in our DFT code (16 atoms): 105 s on 8 vCPUs (Intel Xeon).", "HSE06 band edges of the host in our DFT code (16 atoms): 64 s on 8 vCPUs (AMD EPYC).", "DD-RSH-CAM single point, with a search for lower states, in our DFT code (64 atoms): 280 s on 8 vCPUs (AMD EPYC).", "DD-RSH-CAM relaxation, with a search for lower states, in our DFT code, 3 runs (64 atoms): 210 to 551 s each on 8 vCPUs (AMD EPYC, Intel Xeon).", "DD-RSH-CAM band edges of the host in our DFT code (16 atoms): 48 s on 16 vCPUs (AMD EPYC).", "DD-RSH-CAM relaxation of the host's own cell in our DFT code (16 atoms): 224 s on 8 vCPUs (Intel Xeon).", "DD-RSH-CAM band edges of the host in our DFT code (16 atoms): 260 s on 8 vCPUs (Intel Xeon).", "HSE06 single point of a reference in our DFT code, 2 runs (3 to 32 atoms): 17 to 44 s each on 8 vCPUs (AMD EPYC).", "r²SCAN single point, with a search for lower states, in our DFT code, 2 runs (64 atoms): 57 to 86 s each on 8 vCPUs (AMD EPYC, Intel Xeon).", "r²SCAN single point of a reference in our DFT code, 2 runs (3 to 32 atoms): 3 to 7 s each on 8 vCPUs (AMD EPYC)."]}